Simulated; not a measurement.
{"formula": "Cu2Au8Zn", "space_group": "C2/m", "property": "optical response and colour of a metal", "method": {"name": "r²SCAN", "program": "dft", "known_error": "In our tests on 21 metals, its reflectance near 633 nm missed the measured one by 4 percentage points in the median, but by 19 to 28 in copper, TiN and AuAl₂, and in an earlier test by 38 in VN."}, "notes": ["The spectrum is that of independent particles, without local fields or spin–orbit coupling. The free electrons' damping isn't calculated, but taken as 0.1 eV. The transitions between bands are smeared by 0.1 eV, and their lifetimes, which would smooth peaks and dips, are left out.", "A reflectance is a flat surface's at normal incidence, and the colour is that of its mirror reflection in daylight. They and ε are means over polarisations. The film is free-standing and has that mean ε, and the sunlight is AM1.5G. The sphere is far smaller than the wavelength, and a value for a range is a mean over photon energy.", "r²SCAN puts the filled d bands of Au too high, so any transitions from them begin too low, in a true metal by some tenths of an eV.", "The lowest plasmon is taken as the first energy at which ε₁ rises through zero with an ε₂ under 2, or under 5 if that zero is sharp."], "structure": {"cell": {"a": 14.082, "b": 4.131, "c": 6.444, "beta": 107.96}, "sites": [["Cu", "4i", 0.2765, 0, 0.3625], ["Au", "4i", 0.1008, 0, 0.4571], ["Au", "4i", 0.1788, 0, 0.9255], ["Au", "4i", 0.3547, 0, 0.7967], ["Au", "4i", 0.4542, 0, 0.2692], ["Zn", "2a", 0, 0, 0]], "relaxed_in": "r²SCAN", "starting_structure": "a calculated one from the Alexandria database"}, "values": {"unscreened_plasma_energy_of_free_electrons_eV": 7.84, "least_unscreened_plasma_energy_over_polarisations_eV": 7.64, "polarisation_of_plasmon_and_onset": "none, as they are those of the mean ε", "lowest_plasmon_eV": null, "interband_onset_eV": null, "reflectance_percent": {"450 nm": 47, "550 nm": 64, "633 nm": 78, "650 nm": 81}, "permittivity_at_633_nm": {"ε1": -11, "ε2": 5.6}, "interband_ε2": {"0.5 eV": 68, "0.75 eV": 29, "1 eV": 11, "1.25 eV": 5.9, "1.5 eV": 3.8, "2 eV": 5.1, "3 eV": 7.4, "5 eV": 4.7}, "plasmonic_quality_−ε1/ε2_at_633_nm": 2.0, "colour_CIELAB": {"L*": 84, "a*": 3, "b*": 17, "C*": 17}, "sunlight_absorbed_by_an_opaque_piece_percent": 21, "daylight_through_a_10_nm_film_percent": 47, "width_of_hyperbolic_range_eV": 0.0, "absorption_of_a_small_sphere_in_water_um2_per_um3": {"400 to 700 nm": 31, "700 to 1350 nm": 1.3}, "mean_interband_ε2_from_800_to_2500_nm": 19}, "ground_state": {"method": "r²SCAN", "program": "dft", "energy_above_hull_meV_per_atom": 19, "magnetic_order": "none"}, "notes_on_the_results": {"notes": ["The free electrons' plasma energy is 7.84 eV (8.1 along b, 7.8 at 27° from a and 7.6 at 45° from c). The mean ε₁ first rises through zero at 5.55 eV, but with an ε₂ of 4.4 that is too damped to count as a plasmon. With such a loss a zero counts only if its width is under a fifth of its energy, and this one's width is more than that energy. The mean ε has no plasmon up to 22 eV.", "Up to 8 eV, the mean ε₂ of the transitions between bands has a local peak of 7.9 at 3.4 eV. It is already over 1 at 0.3 eV, the lowest energy that is looked at, so no onset is given.", "At 633 nm, depending on the polarisation, the reflectance runs from 77 to 80%, a contrast of 2 points by the unrounded values.", "The absorption of a small sphere of it in water has no strong, clear peak between 0.5 and 5 eV, but rises to 80 μm² per μm³ by 5 eV. The sphere's plasmon needs ε₁ near −3.5 and a small ε₂.", "From 5.51 eV to 5.58 eV, ε₁ is negative for one polarisation and positive for another. But to count as hyperbolic it has to be larger in size than ε₂ in both, and no such range is 0.05 eV wide. Within that stretch it comes nearest at 5.54 eV, where ε is −0.06 + 4.4i at 39° from c and 0.05 + 4.3i at 21° from a."]}, "run_times": {"this_property": ["r²SCAN single point with independent-particle optics (11 atoms, 384 k-points, 157 bands, k·p interpolation between the k-points): 79 s on 16 vCPUs (AMD EPYC)."]}}